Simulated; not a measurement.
{"formula": "Hf4C2AsP", "space_group": "P-6m2", "property": "plasma frequency and Fermi velocity", "method": {"name": "r²SCAN", "program": "The DFT code and BoltzTraP2 26.3.1", "known_error": "In our tests on 28 metals, its plasma frequencies missed the measured ones by 13% in the median and were mostly too high, most of all in the magnets Fe and FeSn, at 1.7 and 2.6 times the measured."}, "notes": ["BoltzTraP2 interpolated the bands from 160 irreducible k-points. The sums over the Fermi surface are at 300 K, without spin–orbit coupling. The plasma frequency is Drude's, unscreened. All electrons are taken to have one mean free path λ, which isn't calculated. Correlations that make electrons heavier are left out."], "structure": {"cell": {"a": 3.435, "c": 12.139}, "sites": [["Hf", "2g", 0, 0, 0.357], ["Hf", "2h", "1/3", "2/3", 0.1524], ["C", "2i", "2/3", "1/3", 0.2534], ["As", "1a", 0, 0, 0], ["P", "1d", "1/3", "2/3", 0.5]], "relaxed_in": "r²SCAN", "starting_structure": "a calculated one from the Open Quantum Materials Database"}, "values": {"plasma_frequency_eV": 4.43, "rms_fermi_velocity_1e5_m_per_s": 5.26, "resistivity_times_mean_free_path_1e-16_ohm_m2": 13.6, "lowest_plasma_frequency_eV": 1.78, "highest_plasma_frequency_eV": 5.28, "resistivity_times_mean_free_path_along_best_axis_1e-16_ohm_m2": 9.71, "resistivity_times_mean_free_path_along_worst_axis_1e-16_ohm_m2": 71.5}, "ground_state": {"method": "r²SCAN", "program": "dft", "energy_above_hull_meV_per_atom": 50, "magnetic_order": "none"}, "notes_on_the_results": {"notes": ["The plasma frequency is 5.28 eV in the ab plane and 1.78 along c, with a root mean square of 4.43. On their own k-mesh, these sums have 0.42 states per eV and atom at the Fermi level.", "The resistivity times λ is 9.71 × 10⁻¹⁶ Ω m² in the ab plane and 71.5 along c, with a harmonic mean of 13.6."]}, "run_times": {"this_property": ["r²SCAN single point with band energies, 2 runs (8 atoms, 576 k-points): 28 s (bands at 72 k-points) and 33 s (bands at 160 k-points) on 4 vCPUs (AMD EPYC).", "r²SCAN single point with band energies (8 atoms, 576 k-points, bands at 320 k-points): 20 s on 16 vCPUs (AMD EPYC).", "BoltzTraP2, band interpolation and Boltzmann transport, 2 runs (8 atoms, 6 bands): 4 s (160 irreducible k-points) and 5 s (72 irreducible k-points) on 4 vCPUs (AMD EPYC).", "Together these used 10 vCPU-minutes."]}}